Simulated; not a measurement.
{"formula": "MnO(SO4)", "space_group": "P-1", "property": "relaxed structure and formation energy", "method": {"name": "r²SCAN+U (U = 1.7 eV on Mn)", "program": "dft", "known_error": "On oxides and halides with a U in our tests, it missed measured formation enthalpies by 0.03 eV per atom and volumes by 1% on average. Its competing phases and elements may have used any of our builds. Put on one zero, their energies agreed within 0.13 meV per atom in nine of ten, but about one magnetic run in fifty ended in another state."}, "notes": ["A learned potential took the relaxation's first steps, and DFT finished it. No distortion of lower symmetry was looked for, except any that an order of spins or orbitals brings, so the crystal may be unstable against one.", "The hull is built from a list of measured and predicted phases of these elements, in the same method. Most of those were relaxed by a learned potential and then loosely by DFT, which in a few left the potential's cell as it was.", "The energies of the metals with a U, and of O₂, F₂ and Cl₂, each have a shift that is fitted to measured formation enthalpies.", "A label such as Mn1 counts that element's sites, in the structure's order.", "The formation energy is relative to Mn's fitted energy, orthorhombic S₈ and O₂'s fitted energy.", "The relaxed crystal is itself among the listed phases, one from the Materials Project.", "Its gap is called direct or indirect in the zone of the magnetic cell, which is twice as large as the crystal's primitive cell and folds its bands.", "In our tests on oxides, the gap in r²SCAN with a U missed measured ones by 0.5 eV on average, and was about as often too wide as too narrow.", "r²SCAN+U can choose the wrong magnetic order, or give one to a crystal that really has none."], "caution": "Some of these results are doubtful; see the notes after them.", "structure": {"cell": {"a": 5.01, "b": 5.39, "c": 6.753, "alpha": 106.34, "beta": 105, "gamma": 99.9}, "sites": [["Mn", "1a", 0, 0, 0], ["Mn", "1b", 0, 0, 0.5], ["S", "2i", 0.339, 0.6778, 0.2546], ["O", "2i", 0.0933, 0.9345, 0.7567], ["O", "2i", 0.1199, 0.6891, 0.3699], ["O", "2i", 0.2916, 0.4016, 0.1214], ["O", "2i", 0.3251, 0.8582, 0.127], ["O", "2i", 0.3739, 0.2321, 0.5716]], "relaxed_in": "r²SCAN+U (U = 1.7 eV on Mn)", "before_relaxation": {"source": "a calculated one from the Materials Project", "space_group": "P-1", "cell": {"a": 5.137, "b": 5.465, "c": 6.929, "alpha": 106.61, "beta": 105.41, "gamma": 99.68}, "sites": [["Mn", "1a", 0, 0, 0], ["Mn", "1b", 0, 0, 0.5], ["S", "2i", 0.3402, 0.6791, 0.2522], ["O", "2i", 0.0882, 0.929, 0.7552], ["O", "2i", 0.1313, 0.6921, 0.3705], ["O", "2i", 0.2808, 0.4044, 0.1145], ["O", "2i", 0.3289, 0.8646, 0.1329], ["O", "2i", 0.3732, 0.2441, 0.5836]]}}, "values": {"formation_energy_eV_per_atom": -1.519, "energy_above_hull_meV_per_atom": 94, "band_gap_eV": 0.41, "gap_is_direct": false, "least_direct_gap_eV": 0.43, "density_g_per_cm3": 3.4, "volume_Å3_per_atom": 11.64, "magnetic_order": "antiferromagnetic", "kind_of_order_is_decided_in_this_method": true, "net_moment_μB_per_formula_unit": 0.0, "dimensions_of_bonding": 3, "is_polar": false, "nearest_neighbours_Å": {"S–O": 1.45, "Mn–O": 1.78}, "neighbours": {"Mn1": "6 O (2 at 1.78, 2 at 2.01 and 2 at 2.19 Å, the nearest two 180° apart) [MnO₆ octahedron, uneven bonds]", "Mn2": "6 O (2 at 1.82, 2 at 1.92 and 2 at 1.93 Å) [MnO₆ octahedron]", "S": "4 O (1 at 1.45, 1 at 1.47 and 2 at 1.50 Å)", "O1": "2 Mn at 1.78 and 1.82 Å (139° apart)", "O2, O4 and O5": "1 S at 1.47 to 1.50 Å and 1 Mn at 1.92 to 2.01 Å (S–O–Mn 127 to 139°)", "O3": "1 S at 1.45 Å and 1 Mn at 2.19 Å (S–O–Mn 144°)"}, "shortest_distances_of_other_pairs_Å": {"Mn–Mn": 3.38}, "lowest_mixture_of_other_formulas": [{"formula": "Mn2(SO4)3", "space_group": "P2_1/c", "share_of_atoms": 0.809, "formation_energy_eV_per_atom": -1.668, "structure_is_from": "the Materials Project"}, {"formula": "MnO2", "space_group": "P4_2/mnm", "share_of_atoms": 0.143, "formation_energy_eV_per_atom": -1.836, "structure_is_from": "the Materials Project"}, {"formula": "O2", "share_of_atoms": 0.048}], "energy_above_that_mixture_meV_per_atom": 94}, "notes_on_the_results": {"notes": ["Through its 6 O, each Mn shares corners with 2 Mn (Mn–O–Mn 139°) and 4 S. Through its 4 O, S shares corners with 4 Mn.", "Another structure of this formula, one from the Materials Project in space group C2/c, lies 11 meV per atom above the crystal.", "Occupations of the d shells' natural orbitals, out of 1 for each spin, with U = 1.7 eV on Mn: Mn1, majority 1.00, 0.99, 0.98, 0.83, 0.50 and minority 0.27, 0.13, 0.12, 0.11, 0.05; Mn2, majority 0.99, 0.98, 0.95, 0.54, 0.46 and minority 0.32, 0.27, 0.14, 0.13, 0.11.", "The electrons with a U may settle in several states, and this is the lowest that a search found in this cell."]}, "run_times": {"relaxation_and_ground_state": ["The learned potential PET-OMat, first guess at the structure, which DFT may not use (14 atoms): 12 s on 4 vCPUs (AMD EPYC).", "r²SCAN+U single point, 42 runs (spin-polarised): from 5 s (14 atoms, 72 k-points) to 82 s (56 atoms, 75 k-points) on 16 vCPUs, summing to 14 min.", "r²SCAN+U search for the lowest filling of the orbitals, 2 runs (spin-polarised, light settings): 15 s (14 atoms, 18 k-points) and 15 s (28 atoms, 12 k-points) on 4 vCPUs (AMD EPYC).", "r²SCAN+U relaxation, 4 runs (spin-polarised): from 43 s (14 atoms, 120 k-points, 10 steps) to 2.1 min (56 atoms, 36 k-points, 9 steps) on 16 vCPUs, summing to 5.2 min.", "r²SCAN+U single point with band energies, 2 runs (28 atoms, 140 k-points, spin-polarised): 31 s (bands at 59 k-points) and 73 s (bands at 271 k-points) on 16 vCPUs.", "Together these used 5.7 vCPU-hours."]}}